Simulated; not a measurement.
{"layers_of": "C", "formula": "C", "series": "Only the coverage changes.", "face": "D0₂₃-ZrAl₃(110)", "about": "Part of a network of reactions for the thermal atomic layer deposition of ZrAl3 on itself. The slab was cut from the crystal at rev-vdW-DF2's lattice (a = 4.007, c = 17.296 Å), and is 8.6 Å thick, with its lowest 57% of atoms held and Al outermost. In rev-vdW-DF2 it had the lowest surface energy of 26 endings of 5 low-index faces that aren't polar, each in its smallest cell, at chemical potentials midway between those of the film's equilibria with its two neighbouring solids. In rev-vdW-DF2's tests of this slab with Cl, CO and an adatom, a finer k-mesh than the energies' moved an energy of adsorption by up to 0.03 eV (1.9%), a wider cell (where the site was the same) by 0.01 eV (0.7%), and more held layers by 0.05 eV (3.6%), where the percentages are of those energies' mean size. The film is taken to be this form of the crystal, though it may grow in another, or be amorphous.", "method": "Plane-wave PAW DFT in our DFT code. rev-vdW-DF2 made the structures and vibrations, from starts that learned potentials proposed, and r²SCAN+rVV10, optB88-vdW and RPBE are single points on those structures. optB88-vdW is close kin to rev-vdW-DF2, so their agreement shows little. RPBE has no dispersion, so it binds large fragments too weakly, to the slab and to each other. A star marks what is adsorbed. Energies are electronic, with no zero-point energy unless they say so. PET-MAD ran with D3 dispersion. The slab is Al66Zr18, with its lowest 48 atoms held, in a cell of 1.47 nm² by 22.5 Å, with a dipole correction. Its k-mesh is 2×2 shifted for structures and 3×3 shifted for energies, which are extrapolated from a Gaussian smearing of 0.2 eV. Each energy had a search for lower electronic states. rev-vdW-DF2's also tested for a magnet, and the other methods have spin only where it found one. Each layer is the lowest that was found with every copy whole and touching the slab, and with no atom of the slab over about 1.8 Å from its site. It has to repeat with the cell, so an order that doesn't fit is missed. Copies may not come within bonding distance, of about 1.25 single bonds, except by metal, Si or B atoms, or as bare P. Nothing here tests a layer against breaking up, or against a compound of the film.", "known_errors": ["Against 9 binding energies of H, O and small molecules on Ru, Rh and Ir, derived from measurements, the mean absolute error was 0.33 eV (29% of the mean size) in rev-vdW-DF2, 0.49 (43%) in r²SCAN+rVV10, 0.33 (29%) in optB88-vdW and 0.29 (25%) in RPBE. In rev-vdW-DF2, all of them were too strong. RPBE's error is mostly that of NH₃ and two alkanes, which it binds too weakly or not at all. In rev-vdW-DF2, 7 differences between them of over 0.2 eV (0.61 on average) were 25% off, and 100% had the right sign. So rev-vdW-DF2 missed our pass mark (0.2 eV and 25%, with differences under 50% off and 85% right in sign). Trends between faces are barely tested. No measured case had a halogen, a precursor or a large ligand, or was on Mo or a compound.", "Against the 7 densest layers seen in vacuum on Ru and Rh, the mean absolute error was 0.10 of a layer (17% of the mean size) in rev-vdW-DF2, 0.14 (23%) in r²SCAN+rVV10, 0.10 (17%) in optB88-vdW and 0.08 (14%) in RPBE. Ours end where one more molecule binds by under 30 kT, partly at assumed temperatures, and Cl's and Br's were 56% and 31% too dense in rev-vdW-DF2, though slow sticking may limit the measured ones. Against 2 measured falls of binding with coverage on Ru, the mean absolute error was 0.18 eV (41% of the mean size) in rev-vdW-DF2, 0.15 (34%) in r²SCAN+rVV10, 0.18 (40%) in optB88-vdW and 0.07 (16%) in RPBE. So rev-vdW-DF2 met our pass mark (20% in the layers, and 0.2 eV and 50% in the falls). No measured case was of a large ligand, or on Mo or a compound.", "For 42 random fragments and faces, a search twice as long from another seed differed by 0.010 eV a copy on average over 216 counts (4% of their mean change with coverage), and 0.24 at worst, where no atom of the slab had moved by over 0.8 Å. Where one had, it was 0.037 eV a copy on average over 69 counts (11% of their mean change with coverage), and 0.23 at worst.", "In 54 random cases with no spin in the narrower cells, VASP's r²SCAN+rVV10 gave the changes in a copy's mean energy with coverage within 0.011 eV of this program's on average (2.4% of their mean size), and 0.05 eV at worst."], "search": "At each count the learned potential PET-MAD began 64 to 128 relaxations, of ordered and random arrangements and of changes to the lowest. Another learned potential also ranked the lowest, with short anneals. DFT relaxed up to 4 of each count, and a lower one may exist.", "reaction": "CH4(g) → C* + 2 H2(g)", "how_to_read": "A further copy's energy is the mean for those added since the row before. Structures have z from the clean slab's highest atom. Only the last listed copy vibrates, with everything else still, and it needn't be a typical one.", "clean_face_in_rev-vdW-DF2": {"sides_Å": [[12.13, 0.0], [-0.21, 12.12]], "repeats_of_its_smallest_cell": 3, "work_function_eV": 4.21, "highest_atoms_Å": "Zr 9.42 6.63 -1.50; Zr 5.44 2.59 -1.50; Zr 1.26 10.68 -1.50; Zr 10.65 1.44 -1.50; Zr 6.47 9.53 -1.50; Zr 2.50 5.49 -1.50; Al 0.51 3.47 -1.13; Al 8.45 11.56 -1.13; Al 4.48 7.51 -1.12; Al 7.44 4.61 -1.13; Al 3.46 0.57 -1.13; Al 11.41 8.65 -1.13; Al 4.97 5.06 0.00; Al 1.00 1.02 0.00; Al 8.94 9.10 0.00; Al 6.94 7.06 0.00; Al 2.97 3.02 0.00; Al 10.91 11.10 0.00; Al 12.02 6.06 -0.31; Al 8.05 2.02 -0.31; Al 3.87 10.10 -0.31; Al 10.03 4.04 -0.31; Al 5.85 12.12 -0.31; Al 1.88 8.08 -0.31"}, "layers": [{"copies": 1, "per_nm²": 0.7, "each_further_copy_eV": {"rev-vdW-DF2": 1.89, "r²SCAN+rVV10": 2.17, "optB88-vdW": 1.85, "RPBE": 2.42, "range": "0.57 eV, 27% of their mean size (0.32 eV without RPBE)", "signs": "agree"}, "in_rev-vdW-DF2": {"copies_by_their_bonds": {"C to 4 Al and 2 Zr": 1}, "bonds_to_the_slab_Å": {"C–Al": "2.01 to 2.08", "C–Zr": "2.18"}, "copies_under_a_slab_atom": 1, "mean_bader_charge_e": -3.15, "work_function_eV": 4.21, "largest_move_of_a_slab_atom_Å": 0.12, "the_last_copy's_wavenumbers_cm-1": "552 583 598", "structure_Å": "C 3.97 4.04 -1.46"}}, {"copies": 3, "per_nm²": 2.0, "each_further_copy_eV": {"rev-vdW-DF2": 2.06, "r²SCAN+rVV10": 2.3, "optB88-vdW": 1.98, "RPBE": 2.47, "range": "0.49 eV, 22% of their mean size (0.32 eV without RPBE)", "signs": "agree"}, "mean_of_all_copies_eV": {"rev-vdW-DF2": 2.0, "r²SCAN+rVV10": 2.25, "optB88-vdW": 1.94, "RPBE": 2.46}, "in_rev-vdW-DF2": {"copies_by_their_bonds": {"C to 4 Al and 2 Zr": 2, "C to 2 Al and 2 Zr": 1}, "bonds_to_the_slab_Å": {"C–Al": "1.89 to 2.11", "C–Zr": "2.19 to 2.31"}, "to_the_nearest_other_copy_Å": "5.71 to 5.85", "copies_under_a_slab_atom": 2, "work_function_eV": 4.35, "largest_move_of_a_slab_atom_Å": 0.47, "the_last_copy_is_bonded": "C to 2 Al and 2 Zr", "the_last_copy's_wavenumbers_cm-1": "332 342 809", "structure_Å": "C -0.22 12.11 -1.44; C 3.99 4.06 -1.44; C 7.94 8.08 0.10"}}, {"copies": 6, "per_nm²": 4.1, "mean_of_all_copies_eV": {"rev-vdW-DF2": 2.1, "r²SCAN+rVV10": 2.38, "optB88-vdW": 2.01, "RPBE": 2.58}, "in_rev-vdW-DF2": {"copies_by_their_bonds": {"C to 4 Al and 2 Zr": 3, "C to 3 Al and 2 Zr": 2, "C to 3 Al and 1 Zr": 1}, "bonds_to_the_slab_Å": {"C–Al": "1.96 to 2.20", "C–Zr": "2.17 to 2.88"}, "to_the_nearest_other_copy_Å": "2.79 to 4.51", "copies_under_a_slab_atom": 5, "mean_bader_charge_e": -2.75, "work_function_eV": 4.48, "largest_move_of_a_slab_atom_Å": 1.32, "the_last_copy_is_bonded": "C to 4 Al and 2 Zr", "the_last_copy's_wavenumbers_cm-1": "339 485 616", "structure_Å": "C 8.35 5.55 0.10; C -0.27 6.44 -1.07; C -0.05 -0.06 -1.48; C 1.83 8.27 -1.05; C 3.73 4.20 -1.46; C 10.72 3.77 -0.95"}}, {"copies": 9, "per_nm²": 6.1, "mean_of_all_copies_eV": {"rev-vdW-DF2": 1.92, "r²SCAN+rVV10": 2.13, "optB88-vdW": 1.82, "RPBE": 2.36}, "in_rev-vdW-DF2": {"copies_by_their_bonds": {"C to 4 Al and 2 Zr": 4, "C to 4 Al and 1 Zr": 2, "C to 3 Al and 2 Zr": 1, "C to 3 Al and 1 Zr": 1, "C to 5 Al and 1 Zr": 1}, "bonds_to_the_slab_Å": {"C–Al": "1.95 to 2.30", "C–Zr": "2.18 to 2.61"}, "to_the_nearest_other_copy_Å": "3.02 to 3.63", "copies_under_a_slab_atom": 6, "work_function_eV": 4.33, "largest_move_of_a_slab_atom_Å": 1.63, "the_last_copy_is_bonded": "C to 5 Al and 1 Zr", "the_last_copy's_wavenumbers_cm-1": "297 458 599", "structure_Å": "C 2.21 8.13 -1.01; C 0.03 5.97 -1.13; C 0.95 0.60 -0.79; C 8.87 8.65 -0.58; C 8.78 5.50 0.03; C 11.64 3.30 0.27; C 5.93 7.28 -0.62; C 3.99 4.32 -1.39; C 10.15 11.43 -0.57"}}, {"copies": 12, "per_nm²": 8.2, "mean_of_all_copies_eV": {"rev-vdW-DF2": 1.88, "r²SCAN+rVV10": 2.09, "optB88-vdW": 1.78, "RPBE": 2.3}, "in_rev-vdW-DF2": {"copies_by_their_bonds": {"C to 4 Al and 1 Zr": 6, "C to 4 Al and 2 Zr": 4, "C to 3 Al and 1 Zr": 1, "C to 3 Al and 2 Zr": 1}, "bonds_to_the_slab_Å": {"C–Al": "1.94 to 2.24", "C–Zr": "2.22 to 2.79"}, "to_the_nearest_other_copy_Å": "2.97 to 3.35", "copies_under_a_slab_atom": 7, "mean_bader_charge_e": -2.75, "work_function_eV": 4.03, "largest_move_of_a_slab_atom_Å": 1.4, "the_last_copy_is_bonded": "C to 4 Al and 1 Zr", "the_last_copy's_wavenumbers_cm-1": "362 495 577", "structure_Å": "C -0.07 9.70 0.26; C 2.13 3.55 -0.64; C 5.29 4.46 -0.70; C 0.61 0.56 -0.69; C 6.04 11.89 -1.06; C 10.56 4.26 -0.77; C 4.16 1.44 0.23; C 8.79 8.84 -0.77; C 7.88 5.80 0.30; C 9.55 0.04 0.18; C 2.52 8.16 -0.85; C 5.58 8.02 0.08"}}, {"copies": 15, "per_nm²": 10.2, "mean_of_all_copies_eV": {"rev-vdW-DF2": 1.79, "r²SCAN+rVV10": 1.99, "optB88-vdW": 1.68, "RPBE": 2.21}, "in_rev-vdW-DF2": {"copies_by_their_bonds": {"C to 4 Al and 1 Zr": 11, "C to 3 Al and 2 Zr": 3, "C to 5 Al and 1 Zr": 1}, "bonds_to_the_slab_Å": {"C–Al": "1.93 to 2.28", "C–Zr": "2.23 to 2.42"}, "to_the_nearest_other_copy_Å": "3.07 to 3.32", "copies_under_a_slab_atom": 7, "mean_bader_charge_e": -2.66, "work_function_eV": 4.09, "largest_move_of_a_slab_atom_Å": 1.73, "the_last_copy_is_bonded": "C to 4 Al and 1 Zr", "the_last_copy's_wavenumbers_cm-1": "302 490 620", "structure_Å": "C 5.95 0.74 -0.15; C 6.23 3.97 0.22; C 12.04 2.31 0.20; C 7.83 10.37 0.17; C 11.13 11.38 -0.75; C 7.08 7.25 -0.76; C 4.55 10.03 -0.03; C 3.21 3.26 -0.77; C 0.53 6.04 -0.76; C 2.26 -0.01 0.20; C 10.18 8.10 0.07; C 3.70 6.33 0.20; C 1.67 8.87 -0.11; C 9.96 4.82 0.05; C 8.79 1.95 -0.02"}}], "denser_layers": "With 16 copies PET-MAD's relaxations left no such layer: two copies came within bonding distance (32 starts). DFT didn't try that count. So the last row is where the search ended, and a real layer may saturate before or after it.", "unevenness": "In rev-vdW-DF2 these counts lie above patches of a thinner and a denser layer: 3 (0.62 eV a cell), 6 (1.84 eV a cell), 9 (1.15 eV a cell), 12 (1.07 eV a cell). Either the copies gather into islands, or the denser layer rebuilds the face, or the cell or the search missed a lower arrangement.", "lower_structures": ["In rev-vdW-DF2, with 12 in the cell, a start in which one of the slab's atoms left its site ended 0.35 eV a cell lower, so that layer is at best metastable.", "In rev-vdW-DF2, with 15 in the cell, a start in which one of the slab's atoms left its site ended 0.12 eV a cell lower, so that layer is at best metastable."], "whether_the_methods_agree_on_further_copies": {"margin_eV": 0.05, "on_each_member's_sign": {"agree": 2, "disagree": 0}, "on_each_pair's_order": {"agree": 1, "disagree": 0}}, "doubts": ["Some of these results are doubtful; see the notes after them."], "notes_on_the_results": {"doubts": ["With 6, 9, 12, 15 in the cell, atoms of the slab move by up to 1.7 Å, which the listed structures don't show. So those energies include a lifting of atoms or a rebuilding of the face, which wasn't searched for itself. They can lie several eV a cell above the lowest, so no further copy's energy is listed between such a row and the next."]}, "run_times": ["a search for a fragment's layers with the learned potential PET-MAD (102 atoms): 2,971 s on 16 vCPUs (Intel Xeon).", "anneals by molecular dynamics, and relaxations with a learned potential, and not DFT, 6 runs (85 to 99 atoms): 88 to 138 s each on one shared H100.", "relaxations with a learned potential, and not DFT, 6 runs (85 to 99 atoms): 1 to 2 s each on one shared H100.", "rev-vdW-DF2 relaxation of a slab in our DFT code, 21 runs (84 to 99 atoms): 34 to 355 s each on 16 vCPUs (AMD EPYC, Intel Xeon).", "rev-vdW-DF2 single point on a slab in our DFT code, with a search for lower electronic states, 8 runs (84 to 99 atoms): 20 to 995 s each on 16 vCPUs (AMD EPYC, Intel Xeon).", "r²SCAN+rVV10 single point on a slab in our DFT code, with a search for lower electronic states, 7 runs (84 to 99 atoms): 74 to 211 s each on 16 vCPUs (AMD EPYC, Intel Xeon).", "optB88-vdW single point on a slab in our DFT code, with a search for lower electronic states, 7 runs (84 to 99 atoms): 34 to 95 s each on 16 vCPUs (AMD EPYC, Intel Xeon).", "RPBE single point on a slab in our DFT code, with a search for lower electronic states, 7 runs (84 to 99 atoms): 25 to 89 s each on 16 vCPUs (AMD EPYC, Intel Xeon).", "rev-vdW-DF2 force constants of an adsorbate by finite differences in our DFT code, 6 runs (85 to 99 atoms): 79 to 196 s each on 16 vCPUs (AMD EPYC, Intel Xeon)."]}